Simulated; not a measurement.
{"material": "amorphous SiO₂/largely crystalline HfO₂ with an oxide layer of 50% Dy and 50% Sn", "family": "dipole layers between amorphous silica and largely crystalline hafnia", "design": {"dopant": "Sn", "codopant": "Dy", "share": 50}, "added_cations_1e14_per_cm2": {"Dy": 3.63, "Sn": 3.63}, "method": "Learned potentials made this structure. NEP89 quenched the two films, and PET-MAD relaxed them, and then, with every mass set to 25 u, melted the middle of the stack at 5000 K, held it at 3200 K for 4.5 ps, cooled it to 1400 K in 9 ps and then to 100 K, and relaxed it. r²SCAN in our DFT code at 500 eV (PAW, Γ point, dipole correction) then relaxed it for up to 12 steps, towards 0.12 eV/Å. Atoms tagged 0 stayed where the potentials put them, and those tagged 2 moved as one body. The undoped stacks' and crystalline oxides' values were calculated beforehand in our DFT code, with the same PAW files. A threshold shift is the vacuum step of a blank, which is the same stack with a layer of HfO₂, less this stack's. The learned potential is poor for open 4f shells, so it melted Y in place of Dy, and only the DFT relaxation tells the two apart. There Dy is trivalent, with its 4f electrons held in the core, so their levels are left out of the gap.", "check_against_measurements": "This method missed its check: for six elements, differences between mean shifts were 0.32 V off, where 0.25 was allowed and predicting no change gives 0.44. That supports a large change's direction, and not its size. The other quantities are unchecked. Measured with Dy alone, in other stacks: about −0.25 V from a 1 nm cap, of which an unknown share reached the interface (Van Elshocht et al., Journal of Vacuum Science and Technology B 27, 209, 2009). No measured shift was compared for Sn.", "limits": "There is no silicon channel, gate metal or fixed charge, and the layer was put at the interface by hand. The potentials have no explicit long-range electrostatics. PET-MAD's energies favour large dipoles more than r²SCAN's do, so it probably exaggerates differences between layers. The slab's free faces can set its gap. The melt's height is fixed by an assumed volume for each oxide, which the added thickness mostly repeats.", "note": "This is one small glass. Its step scatters from glass to glass by 0.6 to 1.2 V, depending on the layer, so only the mean of many is a prediction. A state's shares are as our DFT code divides it among the atoms, and another division would give other shares.", "caution": "Some of these results are doubtful; see the notes after them.", "zero_of_the_shifts": "The blank only adds HfO₂ to HfO₂, which should shift nothing, yet its vacuum step lies 0.26 ± 0.05 V from that of the stack with no layer, for an unknown cause. So the zero of these shifts is unsure by about that much, and those from the blank were mostly more negative than the measured ones. This layer's mean shift is negative from the blank and positive from the stack with no layer, so the calculation doesn't show which way it moves a threshold.", "threshold_shift_of_all_cells_V": {"mean": -0.231, "standard_error": 0.069, "cells": 121, "mean_from_the_stack_with_no_layer": 0.03}, "r2SCAN": {"vacuum_step_hafnia_less_silica_eV": -2.672, "slab_gap_eV": 1.806, "highest_filled_state_shares": {"O": 0.95, "Si": 0.04, "Hf": 0.0, "Dy": 0.01, "Sn": 0.0}, "lowest_empty_state_shares": {"O": 0.56, "Si": 0.0, "Hf": 0.1, "Dy": 0.01, "Sn": 0.33}, "threshold_shift_V": 1.179, "largest_force_left_eV_per_angstrom": 1.639, "dopants": {"Dy": {"effective_coordination_number": 5.31, "oxygen_bond_angstrom": 2.262, "share_of_its_oxygens_on_Si": 0.74, "share_of_its_oxygens_on_Hf": 0.21}, "Sn": {"effective_coordination_number": 4.81, "oxygen_bond_angstrom": 2.011, "share_of_its_oxygens_on_Si": 0.37, "share_of_its_oxygens_on_Hf": 0.63}}, "Si_O_Si_bridges": 36, "oxygens_on_one_Si": 24, "O_O_bonds": 0}, "HSE06_on_that_structure": {"vacuum_step_hafnia_less_silica_eV": -2.824, "slab_gap_eV": 2.919}, "structure_from_the_learned_potentials": {"cell_angstrom": [10.5, 10.5, 29.0], "elements": "O Si Si O O Si Si O O Si O O Si O O O O O Si O O O O O O O O O Si O O Si O O O Si Si O O O Si O O O Si O O Si O O Si Si Si O Si O O O O Si O O Si Si Si O Si Si O O O O Hf Hf O Hf Hf O O O Hf Hf O O O O O O O O O O Hf O O O Hf Hf Hf O O O O O O Hf O Hf O O O O O O O O O Hf Hf Hf O O O Hf O O O Hf O O Hf Hf Hf O O Hf O O Hf O O Hf O Hf Dy Dy O Sn O Dy O Sn Sn O O Sn O O O O O O Dy O O O", "tags": "1000101111101001001100001010101011101111000010000101110001101010001001101211121122121222121222211212211122211212112222212111111212112122221111221111111111111111111111", "positions_angstrom": [[1.844, 10.309, 12.045], [2.773, 7.508, 5.941], [5.548, 6.995, 6.745], [3.584, 1.217, 7.686], [5.19, 0.931, 13.684], [3.217, 6.475, 8.451], [9.466, 5.027, 10.356], [1.846, 9.721, 14.866], [4.894, 1.79, 9.968], [6.444, 10.377, 13.927], [7.969, 2.536, 9.087], [2.497, 7.604, 7.54], [0.845, 9.44, 16.103], [8.548, 8.969, 5.783], [0.393, 4.509, 6.519], [0.301, 0.168, 9.757], [6.854, 7.806, 7.257], [10.115, 5.268, 8.882], [8.164, 0.026, 11.252], [1.465, 4.593, 14.381], [9.142, 8.653, 8.353], [6.147, 5.694, 5.983], [2.276, 0.732, 5.553], [8.913, 0.657, 7.32], [2.906, 5.371, 12.073], [10.33, 0.14, 5.176], [6.046, 5.58, 16.516], [8.212, 4.478, 7.227], [1.752, 0.243, 10.518], [4.796, 1.503, 5.403], [7.888, 4.842, 10.517], [2.027, 4.667, 6.473], [3.004, 6.736, 9.987], [8.851, 1.449, 11.663], [3.033, 10.17, 9.657], [0.05, 9.358, 8.773], [3.633, 1.169, 9.298], [5.885, 3.114, 14.94], [7.083, 10.237, 12.427], [3.801, 7.879, 12.191], [6.69, 4.342, 6.684], [7.545, 0.778, 5.059], [4.416, 7.71, 5.788], [2.776, 3.269, 6.063], [9.582, 2.76, 12.318], [5.593, 3.934, 7.826], [2.401, 5.958, 5.505], [9.656, 5.201, 7.335], [9.346, 6.672, 6.724], [7.901, 7.168, 16.784], [8.824, 0.057, 5.788], [3.03, 5.855, 19.06], [10.183, 7.978, 11.224], [0.584, 8.234, 9.877], [1.202, 10.078, 5.881], [2.55, 5.073, 7.961], [4.798, 6.534, 8.105], [9.706, 6.417, 11.223], [2.29, 1.835, 10.268], [6.364, 1.635, 5.816], [6.014, 3.182, 12.271], [6.475, 1.238, 7.399], [5.227, 2.564, 13.536], [3.366, 1.736, 6.17], [7.773, 1.135, 8.382], [0.888, 9.844, 7.471], [3.895, 6.499, 11.318], [8.456, 7.984, 7.049], [6.737, 3.186, 5.571], [5.326, 5.821, 11.095], [7.643, 0.094, 9.692], [1.851, 8.677, 5.287], [4.918, 3.304, 19.832], [4.552, 2.211, 23.515], [8.386, 4.744, 18.096], [7.895, 8.832, 19.726], [0.938, 9.491, 19.626], [2.801, 1.063, 23.939], [10.294, 3.794, 11.092], [8.546, 1.964, 18.239], [2.799, 10.129, 22.411], [6.305, 10.127, 22.41], [8.719, 3.809, 13.162], [4.552, 3.464, 21.933], [3.245, 7.385, 19.467], [6.304, 8.754, 23.88], [9.802, 8.754, 23.891], [8.063, 8.716, 21.928], [1.042, 1.116, 19.194], [2.8, 6.316, 23.94], [3.176, 2.404, 19.456], [4.552, 0.74, 22.124], [9.8, 4.874, 22.416], [8.052, 5.992, 22.12], [6.303, 1.062, 23.938], [2.788, 9.927, 20.336], [6.653, 5.988, 18.423], [4.552, 7.462, 23.512], [5.018, 3.819, 16.526], [1.044, 8.716, 21.928], [8.054, 3.466, 21.931], [9.622, 9.934, 20.317], [0.56, 3.259, 17.751], [6.274, 9.851, 20.363], [1.051, 0.743, 22.122], [2.799, 4.875, 22.418], [4.551, 5.989, 22.125], [1.092, 3.105, 19.715], [9.836, 3.928, 20.243], [6.304, 3.504, 23.886], [8.142, 6.555, 14.01], [8.054, 0.743, 22.12], [7.408, 0.513, 15.081], [8.355, 6.918, 19.332], [1.051, 3.465, 21.936], [2.798, 8.755, 23.88], [6.302, 6.314, 23.938], [8.054, 2.21, 23.513], [6.302, 4.876, 22.415], [7.943, 3.243, 19.682], [4.553, 8.714, 21.928], [0.214, 7.902, 18.809], [8.02, 9.615, 17.944], [4.531, 9.01, 19.656], [5.366, 5.98, 13.97], [0.103, 7.96, 16.053], [6.494, 4.809, 20.211], [8.054, 7.462, 23.511], [4.46, 5.14, 18.612], [9.798, 3.502, 23.889], [1.701, 4.296, 16.432], [8.429, 0.551, 16.768], [1.048, 7.463, 23.512], [2.568, 4.785, 20.267], [9.799, 6.31, 23.94], [9.802, 10.124, 22.413], [9.802, 1.059, 23.941], [1.05, 5.99, 22.124], [9.641, 6.743, 17.64], [6.048, 3.211, 18.087], [6.056, 8.901, 14.507], [6.66, 7.104, 15.146], [2.802, 3.505, 23.891], [1.051, 2.209, 23.518], [7.018, 5.136, 12.57], [6.193, 3.516, 9.818], [0.489, 7.956, 12.641], [9.088, 3.505, 16.587], [1.692, 9.756, 17.522], [2.012, 3.232, 12.091], [10.193, 0.091, 16.143], [3.406, 5.455, 14.024], [2.796, 1.005, 18.002], [3.526, 5.062, 15.972], [3.714, 3.229, 13.534], [2.293, 8.73, 13.203], [0.441, 2.258, 13.001], [5.978, 7.768, 18.933], [10.284, 5.31, 16.258], [2.264, 7.076, 14.367], [4.368, 10.363, 18.2], [1.863, 5.622, 17.957], [10.498, 6.377, 14.278], [9.068, 9.142, 11.313], [3.113, 2.623, 16.762], [6.388, 2.162, 20.355]]}, "structure_after_r2SCAN": {"cell_angstrom": [10.5, 10.5, 29.0], "elements": "O Si Si O O Si Si O O Si O O Si O O O O O Si O O O O O O O O O Si O O Si O O O Si Si O O O Si O O O Si O O Si O O Si Si Si O Si O O O O Si O O Si Si Si O Si Si O O O O Hf Hf O Hf Hf O O O Hf Hf O O O O O O O O O O Hf O O O Hf Hf Hf O O O O O O Hf O Hf O O O O O O O O O Hf Hf Hf O O O Hf O O O Hf O O Hf Hf Hf O O Hf O O Hf O O Hf O Hf Dy Dy O Sn O Dy O Sn Sn O O Sn O O O O O O Dy O O O", "tags": "1000101111101001001100001010101011101111000010000101110001101010001001101211121122121222121222211212211122211212112222212111111212112122221111221111111111111111111111", "positions_angstrom": [[1.957, 10.121, 12.032], [2.773, 7.508, 5.941], [5.548, 6.995, 6.745], [3.584, 1.217, 7.686], [5.145, 0.862, 13.646], [3.217, 6.475, 8.451], [9.495, 4.956, 10.335], [2.075, 9.573, 14.897], [4.911, 1.78, 9.957], [6.344, 10.237, 13.682], [7.975, 2.52, 9.117], [2.497, 7.604, 7.54], [0.941, 9.575, 16.05], [8.548, 8.969, 5.783], [0.393, 4.509, 6.519], [0.356, 0.11, 9.808], [6.854, 7.806, 7.257], [10.115, 5.268, 8.882], [8.1, -0.024, 11.19], [1.451, 4.343, 14.384], [9.142, 8.653, 8.353], [6.147, 5.694, 5.983], [2.276, 0.732, 5.553], [8.913, 0.657, 7.32], [2.808, 5.183, 11.977], [10.33, 0.14, 5.176], [6.135, 5.623, 16.526], [8.212, 4.478, 7.227], [1.841, 0.1, 10.512], [4.796, 1.503, 5.403], [7.915, 4.828, 10.511], [2.027, 4.667, 6.473], [3.006, 6.751, 9.993], [8.691, 1.419, 11.752], [3.115, 10.07, 9.624], [0.05, 9.358, 8.773], [3.685, 1.086, 9.281], [5.903, 2.945, 15.068], [6.848, 10.077, 12.154], [3.779, 7.578, 12.339], [6.69, 4.342, 6.684], [7.545, 0.778, 5.059], [4.416, 7.71, 5.788], [2.776, 3.269, 6.063], [9.598, 2.694, 12.264], [5.593, 3.934, 7.826], [2.401, 5.958, 5.505], [9.656, 5.201, 7.335], [9.346, 6.672, 6.724], [7.763, 7.433, 16.733], [8.824, 0.057, 5.788], [2.858, 6.199, 18.935], [10.154, 7.944, 11.212], [0.551, 8.178, 9.874], [1.202, 10.078, 5.881], [2.55, 5.073, 7.961], [4.798, 6.534, 8.105], [9.777, 6.311, 11.305], [2.346, 1.705, 10.3], [6.364, 1.635, 5.816], [6.188, 3.091, 12.4], [6.475, 1.238, 7.399], [5.299, 2.494, 13.597], [3.366, 1.736, 6.17], [7.773, 1.135, 8.382], [0.888, 9.844, 7.471], [3.849, 6.322, 11.282], [8.456, 7.984, 7.049], [6.737, 3.186, 5.571], [5.259, 5.592, 11.086], [7.67, 0.053, 9.633], [1.851, 8.677, 5.287], [4.521, 3.759, 19.826], [4.317, 2.73, 23.456], [8.345, 5.087, 18.332], [7.716, 9.266, 19.654], [0.774, 9.705, 19.618], [2.566, 1.582, 23.88], [10.304, 3.678, 11.023], [8.278, 2.367, 17.055], [2.564, 10.648, 22.353], [6.069, 10.646, 22.351], [8.987, 3.949, 13.162], [4.316, 3.983, 21.875], [3.08, 7.699, 19.449], [6.069, 9.274, 23.821], [9.567, 9.272, 23.833], [7.828, 9.235, 21.87], [0.857, 1.272, 19.023], [2.564, 6.834, 23.882], [2.969, 2.566, 19.543], [4.317, 1.259, 22.066], [9.564, 5.393, 22.357], [7.816, 6.511, 22.062], [6.068, 1.581, 23.88], [2.612, 10.314, 20.27], [6.568, 6.398, 18.397], [4.316, 7.981, 23.453], [5.078, 3.91, 16.528], [0.808, 9.235, 21.87], [7.819, 3.985, 21.873], [9.461, 10.286, 20.26], [0.626, 3.579, 17.838], [6.088, 10.275, 20.291], [0.816, 1.262, 22.064], [2.563, 5.394, 22.36], [4.315, 6.508, 22.067], [0.907, 3.094, 19.842], [9.459, 3.182, 19.937], [6.068, 4.023, 23.828], [8.121, 6.494, 13.959], [7.819, 1.262, 22.061], [7.538, 0.306, 14.634], [8.22, 7.372, 19.245], [0.815, 3.984, 21.877], [2.562, 9.274, 23.821], [6.066, 6.833, 23.88], [7.819, 2.729, 23.455], [6.066, 5.395, 22.357], [7.48, 3.522, 19.812], [4.318, 9.233, 21.87], [0.164, 8.034, 18.896], [8.108, 9.999, 17.86], [4.369, 9.338, 19.639], [5.385, 5.848, 13.953], [0.021, 8.222, 16.114], [6.294, 5.219, 20.2], [7.818, 7.981, 23.453], [4.307, 5.471, 18.532], [9.562, 4.021, 23.831], [1.79, 4.483, 16.37], [8.528, 0.522, 16.278], [0.813, 7.982, 23.454], [2.433, 5.101, 20.154], [9.563, 6.829, 23.882], [9.567, 10.643, 22.355], [9.566, 1.578, 23.882], [0.814, 6.51, 22.066], [9.594, 7.139, 17.526], [5.92, 3.462, 18.263], [5.931, 8.812, 14.354], [6.637, 7.079, 15.047], [2.566, 4.024, 23.832], [0.816, 2.728, 23.459], [7.023, 5.083, 12.507], [6.19, 3.506, 9.771], [0.399, 7.909, 12.667], [9.271, 3.922, 17.096], [1.65, 9.914, 17.517], [2.088, 3.005, 12.106], [10.399, 0.334, 15.847], [3.414, 5.375, 13.9], [2.683, 1.182, 18.011], [3.612, 5.128, 15.883], [3.806, 3.202, 13.534], [2.24, 8.536, 13.226], [0.43, 2.08, 12.903], [5.827, 8.137, 18.885], [10.095, 5.401, 16.126], [2.038, 6.8, 14.281], [4.299, 10.63, 18.133], [1.792, 6.011, 17.729], [10.322, 5.899, 13.756], [9.039, 9.108, 11.318], [3.076, 2.821, 16.831], [5.989, 2.541, 20.52]]}, "notes_on_the_results": {"known_limit": "Where our DFT code holds a lanthanide's 4f shell in the core, it uses pslibrary's PAW files with an added f projector. That projector was set by agreement with VASP, so a repeat in VASP isn't wholly independent. "}, "run_times": ["melt and quench of 2 cells with the learned potential PET-MAD, 64 runs (166 atoms): 2,540 to 7,335 s each on 4 vCPUs (AMD EPYC, Intel Xeon).", "r²SCAN relaxation in our DFT code, 127 runs (166 atoms): 110 to 2,167 s each on 16 vCPUs (AMD EPYC, Intel Xeon).", "HSE06 single point in our DFT code, 3 runs (166 atoms): 571 to 743 s each on 16 vCPUs (AMD EPYC)."]}